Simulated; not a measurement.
{"formula": "C6H9IO4", "space_group": "P2_12_12_1", "property": "relaxed structure and formation energy", "method": {"name": "r²SCAN+rVV10", "program": "dft", "known_error": "On molecular and organic crystals with hydrogen in our tests, none with a Hubbard U, it put 14 formation energies 0.1 eV per atom below their measured enthalpies, and made volumes 5% too small, on average. Its competing phases and elements may have used any of our builds. Put on one zero, their energies agreed within 0.13 meV per atom in nine of ten, but about one magnetic run in fifty ended in another state."}, "notes": ["The values with spin–orbit coupling rest on a further run, with no atom moved. All the others leave it out.", "The hull is built from a list of measured and predicted phases of these elements, in the same method. Most of those were relaxed by a learned potential and then loosely by DFT, which in a few left the potential's cell as it was.", "The formation energy leaves out zero-point energy, which matters with so much hydrogen.", "The cohesive energy is relative to free atoms, and not to free molecules.", "An organic compound can lie far above the hull and still keep, since its bonds change only over high barriers.", "The groups are judged by their atoms' distances, and leave out bonds to metals.", "A label such as C1 counts that element's sites, in the structure's order.", "The formation energy is relative to graphite, H₂ molecules, O₂ molecules and solid I₂.", "Our list of phases has no other structure of this formula, so none was compared.", "In a crystal of molecules, the gap in r²SCAN+rVV10 was typically 35 to 45% narrower than by G₀W₀ in our tests.", "With spin–orbit coupling a gap in r²SCAN+rVV10 is usually too narrow, so it needn't be nearer the real one than the gap without."], "caution": "Some of these results are doubtful; see the notes after them.", "structure": {"cell": {"a": 6.002, "b": 10.562, "c": 11.637}, "sites": [["C", "4a", 0.0632, 0.1823, 0.1608], ["C", "4a", 0.1109, 0.7068, 0.8058], ["C", "4a", 0.1069, 0.3223, 0.1422], ["C", "4a", 0.1721, 0.6334, 0.6959], ["C", "4a", 0.1974, 0.8424, 0.8047], ["C", "4a", 0.2486, 0.9007, 0.6157], ["H", "4a", 0.0402, 0.98, 0.3067], ["H", "4a", 0.0691, 0.2059, 0.6809], ["H", "4a", 0.1012, 0.6551, 0.3705], ["H", "4a", 0.1413, 0.1339, 0.8556], ["H", "4a", 0.1213, 0.3389, 0.0494], ["H", "4a", 0.1642, 0.8922, 0.8852], ["H", "4a", 0.1632, 0.8593, 0.5425], ["H", "4a", 0.1876, 0.5328, 0.7172], ["H", "4a", 0.193, 0.004, 0.0952], ["O", "4a", 0.0054, 0.651, 0.6109], ["O", "4a", 0.0769, 0.8899, 0.3109], ["O", "4a", 0.071, 0.1546, 0.2825], ["O", "4a", 0.0973, 0.9085, 0.7119], ["I", "4a", 0.2382, 0.6136, 0.9589]], "relaxed_in": "r²SCAN+rVV10", "before_relaxation": {"source": "a measured one from the Crystallography Open Database", "space_group": "P2_12_12_1", "cell": {"a": 6.064, "b": 10.697, "c": 11.734}, "sites": [["C", "4a", 0.0679, 0.1851, 0.1616], ["C", "4a", 0.1125, 0.7051, 0.807], ["C", "4a", 0.1131, 0.3229, 0.1434], ["C", "4a", 0.171, 0.6336, 0.6978], ["C", "4a", 0.1982, 0.8392, 0.8056], ["C", "4a", 0.2456, 0.8978, 0.6184], ["H", "4a", 0.037, 0.9649, 0.3027], ["H", "4a", 0.0518, 0.2079, 0.6862], ["H", "4a", 0.0765, 0.6602, 0.3728], ["H", "4a", 0.1203, 0.1443, 0.8568], ["H", "4a", 0.1215, 0.3389, 0.0596], ["H", "4a", 0.1658, 0.8812, 0.8799], ["H", "4a", 0.1714, 0.8596, 0.5518], ["H", "4a", 0.1824, 0.5424, 0.7158], ["H", "4a", 0.199, 0.0184, 0.0968], ["O", "4a", 0.0048, 0.6515, 0.6132], ["O", "4a", 0.0714, 0.8895, 0.3121], ["O", "4a", 0.0731, 0.1579, 0.2831], ["O", "4a", 0.0976, 0.9055, 0.7148], ["I", "4a", 0.2423, 0.6136, 0.9565]]}}, "values": {"formation_energy_eV_per_atom": -0.405, "energy_above_hull_meV_per_atom": 263, "cohesive_energy_eV_per_atom": 4.41, "band_gap_eV": 3.77, "gap_is_direct": false, "least_direct_gap_eV": 3.82, "density_g_per_cm3": 2.45, "volume_Å3_per_atom": 9.22, "magnetic_order": "none", "formation_energy_with_spin_orbit_eV_per_atom": -0.405, "band_gap_with_spin_orbit_eV": 3.61, "least_direct_gap_with_spin_orbit_eV": 3.63, "covalent_groups_of_non_metals_per_formula_unit": {"C6H9IO4": 1}, "dimensions_of_bonding": 0, "is_polar": false, "nearest_neighbours_Å": {"H–O": 0.98, "C–H": 1.09, "C–O": 1.41, "C–I": 2.17}, "neighbours": {"C1, C3 and C4": "1 H at 1.09 to 1.10 Å, 1 O at 1.42 to 1.45 Å and 2 C at 1.52 to 1.54 Å", "C2": "1 H at 1.09 Å, 2 C at 1.52 and 1.54 Å (C–C–C 113°) and 1 I at 2.17 Å", "C5": "1 H at 1.09 Å, 2 O at 1.41 and 1.42 Å and 1 C at 1.52 Å", "C6": "2 H at 1.09 Å (111° apart), 1 O at 1.44 Å and 1 C at 1.52 Å (O–C–C 103°)", "H1 and H4": "1 O at 0.98 Å, facing 1 O at 1.79 to 1.87 Å (O–H···O 160 to 173°)", "H2, H3, H5, H6, H7, H8 and H9": "1 C at 1.09 to 1.10 Å", "O1 and O2": "1 H at 0.98 Å and 1 C at 1.42 Å", "O3 and O4": "2 C at 1.41 to 1.45 Å (102 to 107° apart)", "I": "1 C at 2.17 Å"}, "lowest_mixture_of_other_formulas": [{"formula": "(H3O)I·3H2O", "space_group": "P2_1", "share_of_atoms": 0.7, "formation_energy_eV_per_atom": -0.954, "structure_is_by_analogy": true}, {"formula": "C", "share_of_atoms": 0.3}], "energy_above_that_mixture_meV_per_atom": 263}, "measured": ["Measured at 120 K: a = 6.064 Å, b = 10.697 Å and c = 11.734 Å (Gehle et al., Acta Crystallographica E, 2005; COD 2205353). The relaxed volume is 3.1% smaller. In the measured cell, the relaxed fractional coordinates put every atom but H within 0.05 Å of its measured place, and every H within 0.17 Å. A measured place of H is often rough, above all where it was found with X-rays, which hardly see H and put it too near the atom that it is bonded to.", "Measured: volume 9.51 Å³/atom (120 K, diffraction)."], "notes_on_the_results": {"notes": ["DFT reaches this structure both by itself and after a learned potential has taken the relaxation's first steps. No distortion of lower symmetry was looked for, except any that an order of spins or orbitals brings, so the crystal may be unstable against one.", "The strongest bonds, judged by their lengths, form separate C₆H₉O₄I groups, and the shortest contact between those is H–O at 1.79 Å. Between atoms other than H it is O–O at 2.76 Å.", "No moments survive from a start with parallel spins.", "The band gap is indirect, from a point near k = (0.33, 0, 0) to Γ. The least direct gap lies at a point near k = (0.11, 0, 0). Here k is in the reciprocal axes of the conventional cell.", "Its band edges weren't searched for again with spin–orbit coupling, so its gap with that may be too wide."]}, "run_times": {"relaxation_and_ground_state": ["The learned potential PET-MAD, first guess at the structure, which DFT may not use (80 atoms): 36 s on 4 vCPUs (AMD EPYC).", "r²SCAN+rVV10 single point, 3 runs (80 atoms): from 12 s (8 k-points) to 43 s (16 k-points, spin-polarised) on 16 vCPUs (Intel Xeon), summing to 80 s.", "r²SCAN+rVV10 relaxation, 4 runs (80 atoms): from 24 s (8 k-points, 8 steps) to 74 s (16 k-points, 11 steps) on 16 vCPUs (Intel Xeon), summing to 3.2 min.", "r²SCAN+rVV10 single point with band energies, 2 runs (80 atoms, 16 k-points): 26 s (bands at 20 k-points) and 62 s (bands at 41 k-points) on 16 vCPUs (Intel Xeon).", "r²SCAN+rVV10+SOC single point with band energies (80 atoms, 8 k-points, bands at 15 k-points): 98 s on 16 vCPUs (Intel Xeon).", "Together these used 2.1 vCPU-hours."]}}